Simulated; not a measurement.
{"formula": "CdZnSi2P4", "space_group": "I-4", "property": "infrared spectrum", "method": {"name": "r²SCAN, from the harmonic vibrations at Γ and the Born charges", "program": "dft", "known_error": "In our tests of r²SCAN on 200 measured infrared and Raman lines of 41 crystals, half of the frequencies were within 1.6% and nine in ten within 7%, soft ones worst, but no intensity was compared with a measurement."}, "notes": ["By symmetry, the optical modes are 3A, seen in Raman spectra alone; and 6B + 6E, seen in both Raman and infrared spectra.", "Only a few kinds of bond are examined in naming a mode's motion, so it may also stretch others.", "The lines are at their harmonic, transverse frequencies. Stability away from Γ wasn't calculated. Intensities are areas, averaged over directions and for a mole of the formula as it's written. A relative one has the largest as 100, and is null where symmetry forbids the line. Brackets give the direction of the field that is absorbed. Only the main shares of the kinetic energy are given.", "The remaining notes are on the crystal's structure and ground state.", "The gap in r²SCAN is typically 20 to 30% too narrow, by our tests."], "values": {"infrared_active_lines": 12, "strongest_line_cm-1": 479, "its_intensity_km_per_mol": 1324, "total_intensity_km_per_mol": 2945, "highest_polar_longitudinal_frequency_cm-1": 509, "lines": [{"frequency_cm-1": 86, "symmetry": "E (⊥ c)", "relative_intensity": 0, "raman_active": true, "kinetic_energy": "Cd 44%, Zn 33%, P 19%"}, {"frequency_cm-1": 105, "symmetry": "B (∥ c)", "relative_intensity": 0, "raman_active": true, "kinetic_energy": "Cd 58%, Zn 19%"}, {"frequency_cm-1": 136, "symmetry": "B (∥ c)", "relative_intensity": 0, "raman_active": true, "kinetic_energy": "Zn 50%, Si 27%, P 21%"}, {"frequency_cm-1": 172, "symmetry": "E (⊥ c)", "relative_intensity": 8, "raman_active": true, "kinetic_energy": "P 31%, Si 30%, Zn 29%"}, {"frequency_cm-1": 254, "symmetry": "E (⊥ c)", "relative_intensity": 6, "raman_active": true, "kinetic_energy": "P 46%, Si 35%"}, {"frequency_cm-1": 302, "symmetry": "E (⊥ c)", "relative_intensity": 14, "raman_active": true, "kinetic_energy": "P 84%", "motion": "stretches Zn–P"}, {"frequency_cm-1": 312, "symmetry": "A", "relative_intensity": null, "raman_active": true, "kinetic_energy": "P 100%", "motion": "stretches Zn–P"}, {"frequency_cm-1": 320, "symmetry": "B (∥ c)", "relative_intensity": 23, "raman_active": true, "kinetic_energy": "P 81%", "motion": "stretches Zn–P"}, {"frequency_cm-1": 324, "symmetry": "B (∥ c)", "relative_intensity": 2, "raman_active": true, "kinetic_energy": "P 61%, Si 29%"}, {"frequency_cm-1": 329, "symmetry": "A", "relative_intensity": null, "raman_active": true, "kinetic_energy": "P 100%"}, {"frequency_cm-1": 383, "symmetry": "A", "relative_intensity": null, "raman_active": true, "kinetic_energy": "P 100%", "motion": "stretches Si–P"}, {"frequency_cm-1": 444, "symmetry": "B (∥ c)", "relative_intensity": 7, "raman_active": true, "kinetic_energy": "Si 61%, P 38%", "motion": "stretches Si–P"}, {"frequency_cm-1": 449, "symmetry": "E (⊥ c)", "relative_intensity": 20, "raman_active": true, "kinetic_energy": "Si 60%, P 40%", "motion": "stretches Si–P"}, {"frequency_cm-1": 479, "symmetry": "E (⊥ c)", "relative_intensity": 100, "raman_active": true, "kinetic_energy": "Si 55%, P 45%", "motion": "stretches Si–P"}, {"frequency_cm-1": 488, "symmetry": "B (∥ c)", "relative_intensity": 43, "raman_active": true, "kinetic_energy": "P 50%, Si 50%", "motion": "stretches Si–P"}]}, "structure": {"cell": {"a": 5.527, "c": 10.512}, "sites": [["Cd", "2a", 0, 0, 0], ["Zn", "2c", 0, 0.5, 0.25], ["Si", "2b", 0, 0, 0.5], ["Si", "2d", 0, 0.5, 0.75], ["P", "8g", 0.2183, 0.2385, 0.6304]], "relaxed_in": "r²SCAN", "starting_structure": "a calculated one from the Open Quantum Materials Database"}, "ground_state": {"method": "r²SCAN", "program": "dft", "energy_above_hull_meV_per_atom": 14, "magnetic_order": "none"}, "notes_on_the_results": {"notes": ["The Born charges, as means over directions and each element's atoms, are 1.80 for Cd, 1.85 for Zn, 2.28 for Si and −2.05 for P."]}, "run_times": {"this_property": ["r²SCAN DFPT Γ-point phonons, permittivity and Born charges with their ground state (8 atoms, 5×5×5 k-mesh, further k-points of its own for the field's response): 24 s on 16 vCPUs (AMD EPYC)."]}}